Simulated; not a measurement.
{"material": "amorphous SiO₂/largely crystalline HfO₂ with an oxide layer of 75% Y and 25% Sc", "family": "dipole layers between amorphous silica and largely crystalline hafnia", "design": {"dopant": "Y", "codopant": "Sc", "share": 25}, "added_cations_1e14_per_cm2": {"Sc": 1.81, "Y": 5.44}, "method": "Learned potentials made this structure. NEP89 quenched the two films, and PET-MAD relaxed them, and then, with every mass set to 25 u, melted the middle of the stack at 5000 K, held it at 3200 K for 4.5 ps, cooled it to 1400 K in 9 ps and then to 100 K, and relaxed it. r²SCAN at 500 eV (PAW, Γ point, dipole correction) then relaxed it for up to 12 steps, towards 0.12 eV/Å. Atoms tagged 0 stayed where the potentials put them, and those tagged 2 moved as one body. The undoped stacks' and crystalline oxides' values were calculated beforehand in the DFT code, with the same PAW files. A threshold shift is the vacuum step of a blank, which is the same stack with a layer of HfO₂, less this stack's.", "check_against_measurements": "This method missed its check: for six elements, differences between mean shifts were 0.32 V off, where 0.25 was allowed and predicting no change gives 0.44. That supports a large change's direction, and not its size. The other quantities are unchecked. Measured with Sc alone, in other stacks: −0.05 V for a whole film of its oxide, with fixed charge taken out (Adachi et al., ECS Transactions 11(4), 157, 2007). Measured with Y alone, in other stacks: −0.14 V for 0.1 nm of its oxide, and −0.22 V for 0.7 nm (Zheng et al., IEEE Transactions on Electron Devices, 2022).", "limits": "There is no silicon channel, gate metal or fixed charge, and the layer was put at the interface by hand. The potentials have no explicit long-range electrostatics. PET-MAD's energies favour large dipoles more than r²SCAN's do, so it probably exaggerates differences between layers. The slab's free faces can set its gap. The melt's height is fixed by an assumed volume for each oxide, which the added thickness mostly repeats.", "note": "This is one small glass. Its step scatters from glass to glass by 0.6 to 1.2 V, depending on the layer, so only the mean of many is a prediction. A state's shares are as the DFT code divides it among the atoms, and another division would give other shares.", "zero_of_the_shifts": "The blank only adds HfO₂ to HfO₂, which should shift nothing, yet its vacuum step lies 0.26 ± 0.05 V from that of the stack with no layer, for an unknown cause. So the zero of these shifts is unsure by about that much, and those from the blank were mostly more negative than the measured ones.", "threshold_shift_of_all_cells_V": {"mean": -0.371, "standard_error": 0.071, "cells": 128, "mean_from_the_stack_with_no_layer": -0.106}, "r2SCAN": {"vacuum_step_hafnia_less_silica_eV": -0.944, "slab_gap_eV": 4.213, "highest_filled_state_shares": {"Si": 0.0, "O": 0.96, "Hf": 0.04, "Y": 0.0, "Sc": 0.0}, "lowest_empty_state_shares": {"Si": 0.02, "O": 0.38, "Hf": 0.37, "Y": 0.02, "Sc": 0.2}, "threshold_shift_V": -0.988, "largest_force_left_eV_per_angstrom": 0.118, "dopants": {"Sc": {"effective_coordination_number": 3.78, "oxygen_bond_angstrom": 1.973, "share_of_its_oxygens_on_Si": 0.75, "share_of_its_oxygens_on_Hf": 0.38}, "Y": {"effective_coordination_number": 4.88, "oxygen_bond_angstrom": 2.239, "share_of_its_oxygens_on_Si": 0.52, "share_of_its_oxygens_on_Hf": 0.59}}, "Si_O_Si_bridges": 38, "oxygens_on_one_Si": 20, "O_O_bonds": 0}, "structure_from_the_learned_potentials": {"cell_angstrom": [10.5, 10.5, 29.0], "elements": "Si O O O O Si Si O O O Si O Si O O Si Si O Si Si O O O O O O O Si O O Si O O O O O O O Si O Si Si O O Si O Si O O O O Si O O O O Si O O O Si O O Si O O Si O O Si Si Si O Hf Hf O O O O O O O O Hf O Hf O O O O O Hf O Hf O Hf O O O O O Hf Hf O O Hf Hf O O O O O Hf Hf O O O O Hf Hf O O O O Hf Hf O O O O Hf Hf O O Hf Hf O Hf Hf O O O Hf O O O Y Y Sc Y Y Y O Y O O O Sc O O O O O O", "tags": "00000101101101110010101010110010110000110110010101101101111000011010010022122212111111222121212112212111221211122211112212211211122222211221221111111111111111111111", "positions_angstrom": [[2.89, 8.423, 5.782], [7.888, 6.806, 6.131], [8.286, 2.009, 7.109], [9.665, 8.575, 5.634], [4.387, 8.602, 5.207], [7.468, 9.853, 16.236], [6.776, 9.222, 8.664], [4.239, 3.309, 9.837], [8.176, 5.36, 13.119], [8.072, 8.752, 7.8], [3.448, 10.027, 13.194], [8.585, 4.135, 10.547], [1.938, 3.24, 6.85], [7.084, 10.195, 9.849], [7.97, 8.178, 12.69], [8.245, 5.5, 9.836], [1.843, 8.073, 8.324], [3.144, 2.26, 6.37], [8.69, 6.752, 12.436], [1.388, 6.0, 6.324], [6.176, 3.057, 13.856], [4.971, 0.527, 5.617], [7.998, 4.152, 16.395], [1.742, 9.541, 5.425], [6.562, 5.628, 10.048], [8.966, 5.626, 8.319], [8.867, 6.692, 10.8], [7.251, 5.587, 16.983], [0.643, 9.047, 7.782], [0.4, 2.81, 6.545], [10.245, 1.017, 10.226], [2.182, 4.626, 6.087], [3.186, 9.453, 14.668], [6.106, 5.251, 18.071], [7.006, 9.18, 5.372], [5.868, 2.868, 6.062], [1.496, 6.551, 7.856], [10.315, 5.756, 6.027], [2.916, 7.745, 11.316], [6.036, 7.905, 9.289], [8.16, 8.385, 6.206], [7.354, 0.871, 10.87], [7.371, 0.643, 12.447], [10.125, 0.452, 6.155], [8.85, 5.644, 6.695], [8.755, 1.604, 10.612], [0.329, 9.528, 6.245], [2.134, 8.01, 9.91], [4.987, 1.571, 8.121], [10.242, 9.954, 10.589], [2.278, 6.664, 12.351], [9.874, 1.693, 7.126], [0.729, 1.764, 11.299], [4.421, 7.199, 11.073], [2.157, 7.042, 5.347], [4.066, 5.694, 9.004], [5.274, 6.582, 9.786], [2.363, 4.679, 10.796], [10.143, 6.959, 13.195], [5.635, 9.435, 7.537], [4.702, 1.822, 6.528], [6.578, 3.609, 8.423], [3.113, 8.473, 7.4], [2.452, 5.031, 12.381], [6.539, 6.295, 15.723], [1.97, 3.516, 8.434], [3.097, 4.36, 9.408], [10.328, 1.296, 8.611], [8.047, 4.34, 6.231], [5.54, 2.638, 9.224], [7.188, 3.207, 6.953], [5.518, 9.542, 5.924], [3.468, 2.163, 21.965], [10.468, 0.693, 23.358], [1.93, 5.881, 17.176], [6.964, 2.163, 21.97], [5.213, 4.65, 23.735], [5.219, 7.091, 23.786], [2.653, 4.022, 17.784], [5.22, 9.9, 23.731], [8.262, 0.759, 19.702], [3.509, 6.259, 18.493], [6.226, 9.41, 15.253], [3.524, 7.791, 19.641], [3.684, 1.813, 18.07], [10.338, 0.9, 19.555], [10.465, 4.691, 21.778], [10.462, 7.414, 21.973], [10.473, 9.942, 21.774], [5.615, 0.707, 19.93], [1.72, 9.897, 23.729], [4.104, 2.656, 14.191], [3.465, 4.691, 21.78], [1.873, 2.336, 17.004], [10.466, 2.165, 21.972], [4.628, 3.932, 18.21], [0.957, 7.634, 17.15], [3.466, 7.412, 21.975], [8.714, 4.65, 23.734], [0.399, 4.598, 16.404], [6.97, 7.41, 21.967], [3.584, 0.719, 19.753], [6.964, 9.589, 19.657], [4.935, 1.384, 15.458], [1.72, 1.839, 23.782], [3.469, 0.693, 23.356], [0.888, 1.988, 13.28], [8.712, 7.095, 23.793], [8.583, 6.115, 17.796], [9.622, 2.878, 13.707], [8.668, 3.41, 19.772], [3.472, 9.937, 21.775], [6.966, 5.944, 23.362], [8.714, 3.28, 22.26], [10.446, 9.882, 18.409], [5.37, 8.368, 20.185], [3.815, 4.588, 13.218], [0.073, 2.329, 18.031], [6.965, 0.695, 23.361], [8.716, 8.53, 22.258], [3.579, 9.543, 18.623], [1.714, 4.647, 23.734], [8.72, 9.903, 23.726], [1.684, 8.217, 20.179], [6.689, 2.581, 15.816], [1.715, 8.528, 22.258], [0.487, 5.531, 18.89], [6.253, 2.577, 17.813], [4.891, 9.702, 12.59], [5.214, 1.843, 23.788], [5.215, 3.282, 22.26], [5.219, 8.528, 22.259], [1.71, 7.089, 23.788], [6.966, 9.94, 21.777], [10.461, 5.943, 23.363], [6.932, 2.323, 19.656], [1.716, 1.324, 20.087], [1.717, 3.281, 22.258], [3.463, 5.942, 23.365], [8.552, 8.485, 20.131], [8.714, 1.843, 23.787], [6.967, 4.688, 21.779], [9.674, 4.335, 18.151], [0.405, 0.122, 13.872], [2.473, 9.144, 12.114], [6.256, 2.038, 10.559], [7.901, 3.267, 12.349], [4.176, 10.145, 16.476], [4.776, 5.671, 14.964], [10.29, 7.657, 19.116], [0.085, 9.06, 12.436], [10.081, 4.949, 14.388], [6.721, 9.66, 17.681], [0.445, 9.516, 16.219], [5.167, 3.332, 20.086], [1.228, 4.263, 13.086], [2.158, 2.639, 15.001], [6.646, 9.496, 13.328], [8.843, 9.092, 15.983], [2.022, 0.408, 16.667], [7.746, 0.955, 15.941], [3.113, 6.261, 15.644], [4.786, 3.91, 15.935], [3.127, 1.17, 13.07]]}, "structure_after_r2SCAN": {"cell_angstrom": [10.5, 10.5, 29.0], "elements": "Si O O O O Si Si O O O Si O Si O O Si Si O Si Si O O O O O O O Si O O Si O O O O O O O Si O Si Si O O Si O Si O O O O Si O O O O Si O O O Si O O Si O O Si O O Si Si Si O Hf Hf O O O O O O O O Hf O Hf O O O O O Hf O Hf O Hf O O O O O Hf Hf O O Hf Hf O O O O O Hf Hf O O O O Hf Hf O O O O Hf Hf O O O O Hf Hf O O Hf Hf O Hf Hf O O O Hf O O O Y Y Sc Y Y Y O Y O O O Sc O O O O O O", "tags": "00000101101101110010101010110010110000110110010101101101111000011010010022122212111111222121212112212111221211122211112212211211122222211221221111111111111111111111", "positions_angstrom": [[2.89, 8.423, 5.782], [7.888, 6.806, 6.131], [8.286, 2.009, 7.109], [9.665, 8.575, 5.634], [4.387, 8.602, 5.207], [7.317, 10.159, 16.048], [6.776, 9.222, 8.664], [4.212, 3.367, 9.82], [8.035, 5.471, 12.98], [8.072, 8.752, 7.8], [3.387, 10.214, 13.062], [8.624, 4.192, 10.501], [1.938, 3.24, 6.85], [7.053, 10.228, 9.828], [7.907, 8.286, 12.571], [8.233, 5.545, 9.81], [1.843, 8.073, 8.324], [3.144, 2.26, 6.37], [8.596, 6.852, 12.338], [1.388, 6.0, 6.324], [6.044, 3.278, 13.641], [4.971, 0.527, 5.617], [7.893, 4.475, 16.085], [1.742, 9.541, 5.425], [6.539, 5.638, 10.057], [8.966, 5.626, 8.319], [8.821, 6.784, 10.713], [7.12, 5.91, 16.667], [0.643, 9.047, 7.782], [0.4, 2.81, 6.545], [10.202, 1.072, 10.218], [2.182, 4.626, 6.087], [3.126, 9.705, 14.554], [5.968, 5.574, 17.75], [7.006, 9.18, 5.372], [5.868, 2.868, 6.062], [1.496, 6.551, 7.856], [10.315, 5.756, 6.027], [2.887, 7.851, 11.296], [6.034, 7.919, 9.31], [8.16, 8.385, 6.206], [7.326, 0.917, 10.83], [7.344, 0.728, 12.409], [10.125, 0.452, 6.155], [8.85, 5.644, 6.695], [8.702, 1.667, 10.53], [0.329, 9.528, 6.245], [2.128, 8.077, 9.887], [4.987, 1.571, 8.121], [10.179, 10.016, 10.605], [2.138, 6.803, 12.278], [9.874, 1.693, 7.126], [0.677, 1.868, 11.242], [4.378, 7.236, 11.082], [2.157, 7.042, 5.347], [4.059, 5.741, 8.981], [5.253, 6.606, 9.799], [2.266, 4.806, 10.695], [10.028, 7.036, 13.138], [5.635, 9.435, 7.537], [4.702, 1.822, 6.528], [6.578, 3.609, 8.423], [3.113, 8.473, 7.4], [2.281, 5.17, 12.273], [6.374, 6.585, 15.405], [1.97, 3.516, 8.434], [3.069, 4.415, 9.376], [10.328, 1.296, 8.611], [8.047, 4.34, 6.231], [5.504, 2.668, 9.211], [7.188, 3.207, 6.953], [5.518, 9.542, 5.924], [3.292, 2.58, 21.692], [10.291, 1.11, 23.085], [1.782, 6.196, 16.963], [6.787, 2.58, 21.696], [5.036, 5.067, 23.461], [5.042, 7.508, 23.512], [2.528, 4.369, 17.649], [5.043, 10.317, 23.458], [8.108, 1.133, 19.438], [3.347, 6.724, 18.176], [6.105, 9.689, 15.058], [3.341, 8.183, 19.399], [3.565, 2.151, 17.795], [10.183, 1.209, 19.389], [10.288, 5.108, 21.504], [10.286, 7.831, 21.699], [10.297, 10.359, 21.5], [5.458, 1.091, 19.695], [1.544, 10.314, 23.456], [3.99, 2.848, 14.005], [3.289, 5.108, 21.506], [1.682, 2.7, 16.854], [10.289, 2.582, 21.698], [4.516, 4.225, 17.915], [0.786, 7.933, 16.91], [3.29, 7.829, 21.702], [8.537, 5.067, 23.46], [0.322, 4.753, 16.255], [6.794, 7.827, 21.693], [3.436, 1.153, 19.541], [6.789, 9.96, 19.409], [4.872, 1.649, 15.278], [1.544, 2.256, 23.508], [3.292, 1.11, 23.083], [0.769, 2.132, 13.215], [8.536, 7.512, 23.519], [8.445, 6.433, 17.494], [9.492, 2.976, 13.631], [8.493, 3.804, 19.591], [3.296, 10.354, 21.501], [6.79, 6.361, 23.088], [8.538, 3.697, 21.987], [10.319, 10.204, 18.246], [5.198, 8.757, 19.919], [3.673, 4.748, 13.045], [-0.137, 2.647, 17.858], [6.788, 1.112, 23.087], [8.539, 8.947, 21.984], [3.38, 9.959, 18.451], [1.537, 5.064, 23.46], [8.544, 10.32, 23.452], [1.498, 8.58, 19.924], [6.596, 2.849, 15.591], [1.539, 8.945, 21.984], [0.316, 5.851, 18.669], [6.168, 2.902, 17.573], [4.808, 9.86, 12.417], [5.037, 2.26, 23.514], [5.039, 3.7, 21.986], [5.042, 8.945, 21.985], [1.533, 7.506, 23.514], [6.79, 10.357, 21.503], [10.285, 6.36, 23.09], [6.785, 2.685, 19.435], [1.565, 1.792, 19.811], [1.54, 3.698, 21.984], [3.287, 6.359, 23.092], [8.381, 8.867, 19.863], [8.538, 2.26, 23.514], [6.791, 5.105, 21.505], [9.504, 4.652, 17.957], [0.307, 0.254, 13.79], [2.421, 9.263, 12.047], [6.209, 2.074, 10.545], [7.798, 3.358, 12.236], [4.037, 10.497, 16.351], [4.597, 5.891, 14.718], [10.109, 7.977, 18.876], [0.058, 9.109, 12.421], [9.892, 5.064, 14.3], [6.47, 10.066, 17.452], [0.282, 9.854, 16.07], [4.997, 3.691, 19.817], [1.049, 4.407, 12.948], [2.052, 2.86, 14.824], [6.552, 9.575, 13.179], [8.672, 9.339, 15.904], [1.832, 0.775, 16.502], [7.665, 1.239, 15.734], [2.89, 6.424, 15.353], [4.652, 4.155, 15.706], [3.042, 1.337, 12.908]]}, "run_times": ["melt and quench of 2 cells with the learned potential PET-MAD, 64 runs (164 atoms): 2,374 to 6,176 s each on 4 vCPUs (AMD EPYC, Intel Xeon).", "r²SCAN relaxation, 128 runs (164 atoms): 116 to 1,543 s each on 16 vCPUs (AMD EPYC, Intel Xeon).", "HSE06 single point, 4 runs (164 atoms): 417 to 856 s each on 16 vCPUs (AMD EPYC, Intel Xeon)."]}